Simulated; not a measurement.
{"what": "The passage of one Sn atom through graphene with a divacancy.", "series": ["Metals through graphene with a divacancy (the metal changes)", "Sn through openings in graphene (the opening changes)", "Sn through sheets with a divacancy (the sheet changes)"], "method": "Plane-wave PAW DFT in our DFT code, with a smooth cutoff about 390 eV, Gaussian smearing of 0.05 eV, a dipole correction and a search for lower electronic states at each minimum and top. Structures, and every value that names no other method, are from r²SCAN+rVV10 on a shifted 2×2 k-mesh, at its own lattice constant. The values of HSE06+rVV10, rev-vdW-DF2, RPBE are single points at those structures, and not their own minima or saddles. HSE06's rVV10 has our DFT code's own fitted damping. RPBE has no dispersion. Each value under energies includes the change that r²SCAN+rVV10 gave on a shifted 4×4 k-mesh. The periodic cell is neutral, with one guest, and the sheet free-standing, with no substrate, metal film or field. Energies are static, with no zero-point or thermal terms, and with collinear spin and no spin–orbit coupling.", "search": "The learned potential PET-MAD-S 1.6 proposed the structures: it dropped the atom on up to ten spots of each face (or of one, where they're alike) and put it at 16 random places in the sheet, all within 2.5 Å of the defect's middle, and relaxed 5 ways through, of which 1 had its minima relaxed in DFT. The minima and tops given here were then relaxed in r²SCAN+rVV10, with every atom free and the cell fixed, the tops by a climbing elastic band. The atom was also dropped into the widest channel in r²SCAN+rVV10 itself. The path is the lowest over all those hops, which may be joined through copies by symmetry. Hops that looked far lower than the highest weren't climbed. No path was tried on which the atom stays behind in place of one of the sheet's, so a lower route may exist.", "lab_check": "The barriers are unchecked, as we found no measured one for a metal's passage through a known opening. Against related measurements, mostly on supported sheets or bulk crystals, r²SCAN+rVV10 missed two of our marks. Taking a top under the free atom's energy plus 0.3 eV as passable, it gave 4 of 5 reported outcomes (3 of them inferred with DFT's help), but not the only one that was blocked, Au at bilayer silica. For K on graphene it gave a binding 46% (0.46 eV) stronger, and a height just over 7% lower, than those on graphite, against marks of 25% and 7%. It met our marks on 6 bond lengths in graphene's holes (1.2% off on average; 4 are EXAFS fits of N-doped carbon powders) and on adatoms' sites and magnetism (5 of 6 right, but not Co's site).", "known_errors": "The search can miss a lower path or minimum. A second one, with other random starts and twice the effort, moved 5 of 58 random cases' barriers by over 0.1 eV: one down by 0.4 eV (53%), and four up by 8 to 14%. Another learned potential led DFT to a barrier over 0.1 eV lower in 2 of 27 (by 4 to 5%), and to such a deeper minimum in 1 of 28 (by 7% of its binding). Cells about twice as large moved 10 barriers by 0.05 eV on average (1.5% of their mean, but 45% of the smallest), and their binding energies by up to 7%, though the cases that depend most on the k-mesh weren't among them. In 4 cases VASP, on the same structures, differed by up to 0.02 eV in the barrier (at most 8%) and up to 0.13 eV in the binding energy (29% of that one).", "definitions": "A minimum counts if the guest has pulled none of the sheet's atoms from its place and lies within 3.3 Å of the defect's axis, or else only where no other was found. A landing is the lowest such one that an atom dropped from that side relaxed into, which can lie within the sheet, or at which the proposed paths stopped at over 0.5 Å from the middle on that side, if the way from there has the same top. A barrier is the path's top over that landing, so it leaves out the energy to get away again afterwards. The binding energy is the free atom's and the empty sheet's, less that of the deepest minimum that counts, which needn't lie on the path. A height is over the sheet's middle plane, as that lies about the atom. The solid metal is β-Sn.", "empty_sheet": {"cell": "C70", "unstrained_lattice_constant_A": 2.455, "faces_are_alike": true, "widest_straight_channel_radius_to_the_nuclei_A": 1.77, "buckling_A": 0.01, "cell_moment_muB": {"r²SCAN+rVV10": 0.0, "HSE06+rVV10": 0.0, "rev-vdW-DF2": 0.0, "RPBE": 0.0}, "work_function_of_the_upper_face_eV": 4.47, "about": "This is the lowest form that was found from starts near the plain cut. One whose atoms have hopped to other sites could be lower.", "largest_move_as_the_opening_relaxed_A": 0.34}, "free_atom_moment_muB": {"r²SCAN+rVV10": 2.0, "HSE06+rVV10": 2.0, "rev-vdW-DF2": 2.0, "RPBE": 2.0}, "outcome": "A trap lies on the path, out of which the atom has to climb about 2.2 eV in r²SCAN+rVV10, more than the barrier from above. The highest hop stays outside the sheet, on one face, so the crossing itself is easier than the barrier. In r²SCAN+rVV10 the opening holds the atom 3.5 eV more tightly than the perfect sheet does, so getting away costs more than passing.", "energies": {"barrier_from_above_eV": {"r²SCAN+rVV10": 0.39, "HSE06+rVV10": 0.46, "rev-vdW-DF2": 0.42, "RPBE": 0.44}, "binding_energy_eV": {"r²SCAN+rVV10": 3.98, "HSE06+rVV10": 4.25, "rev-vdW-DF2": 3.32, "RPBE": 2.27}, "top_over_the_free_atom_eV": {"r²SCAN+rVV10": -1.8, "HSE06+rVV10": -1.86, "rev-vdW-DF2": -1.81, "RPBE": -1.12}, "top_over_the_deepest_minimum_eV": {"r²SCAN+rVV10": 2.18, "HSE06+rVV10": 2.38, "rev-vdW-DF2": 1.51, "RPBE": 1.15}, "deepest_minimum_over_the_solid_metal_eV": {"r²SCAN+rVV10": -0.59}, "top_over_the_solid_metal_eV": {"r²SCAN+rVV10": 1.59}, "deepest_minimum_over_an_adatom_on_the_perfect_sheet_eV": {"r²SCAN+rVV10": -3.52, "HSE06+rVV10": -3.79, "rev-vdW-DF2": -2.85, "RPBE": -2.29}, "top_over_an_adatom_on_the_perfect_sheet_eV": {"r²SCAN+rVV10": -1.34, "HSE06+rVV10": -1.41, "rev-vdW-DF2": -1.34, "RPBE": -1.14}}, "agreement": {"barrier_from_above": "The 4 functionals span 0.07 eV (18% of r²SCAN+rVV10's value), and agree on the sign.", "binding_energy": "The 4 functionals span 1.98 eV (50% of r²SCAN+rVV10's value), and agree on the sign.", "top_over_the_free_atom": "The 4 functionals span 0.74 eV (41% of r²SCAN+rVV10's value), and agree on the sign."}, "landing_from_above": {"height_A": 1.99, "nearest_neighbours_A": {"C": [2.43, 2.43, 2.44, 2.44]}, "guest_hirshfeld_moment_muB": 0.0, "guest_bader_charge_e": 0.88, "largest_move_of_a_sheet_atom_A": 0.16, "cell_moment_muB": {"r²SCAN+rVV10": 0.0, "HSE06+rVV10": 0.0, "rev-vdW-DF2": 0.0, "RPBE": 0.0}, "work_function_of_the_upper_face_eV": 3.87}, "deepest_minimum": {"height_A": 0.46, "nearest_neighbours_A": {"C": [2.05, 2.05, 2.06, 2.06]}, "guest_hirshfeld_moment_muB": 0.0, "guest_bader_charge_e": 1.58, "sheet_bonds_opened": ["C–C from 1.81 to 2.90 Å", "C–C from 1.81 to 2.90 Å"], "largest_move_of_a_sheet_atom_A": 0.9, "cell_moment_muB": {"r²SCAN+rVV10": 0.0, "HSE06+rVV10": 0.0, "rev-vdW-DF2": 0.0, "RPBE": 0.0}, "work_function_of_the_upper_face_eV": 4.19}, "top_of_the_path": {"height_A": 1.84, "nearest_neighbours_A": {"C": [2.38, 2.38]}, "guest_hirshfeld_moment_muB": 0.0, "guest_bader_charge_e": 1.02, "largest_move_of_a_sheet_atom_A": 0.17, "cell_moment_muB": {"r²SCAN+rVV10": 0.0, "HSE06+rVV10": 0.0, "rev-vdW-DF2": 0.0, "RPBE": 0.0}, "work_function_of_the_upper_face_eV": 3.91, "energy_of_bending_the_sheet_alone_eV": 0.95}, "path": {"about": "From above to below, in r²SCAN+rVV10, without the finer mesh. Energies count from the landing from above, and the images' include the smearing's entropy.", "steps": [{"minimum_eV": 0.0, "height_A": 1.99, "nearest_neighbours_A": {"C": [2.43, 2.43, 2.44, 2.44]}}, {"hop": "climbed", "top_eV": 0.4, "images_height_A": [1.99, 1.91, 1.84, 1.62, 1.31, 1.32], "images_eV": [0.0, 0.19, 0.4, -0.41, -1.53, -1.61], "images_cell_moment_muB": [0, 0, 0, 0, 0, 0]}, {"minimum_eV": -1.61, "height_A": 1.32, "nearest_neighbours_A": {"C": [2.26, 2.26, 2.26, 2.26]}}, {"hop": "climbed", "top_eV": -1.44, "images_height_A": [1.32, 1.05, 0.32, -0.1, -0.48, -1.32], "images_eV": [-1.61, -1.44, -1.76, -1.73, -1.79, -1.61], "images_cell_moment_muB": [0, 0, 0, 0, 0, 0], "its_dips_relaxed": [{"minimum_eV": -1.79, "height_A": 0.46, "nearest_neighbours_A": {"C": [2.05, 2.05, 2.06, 2.06]}}, {"minimum_eV": -1.79, "height_A": -0.45, "nearest_neighbours_A": {"C": [2.05, 2.05, 2.06, 2.06]}}]}, {"minimum_eV": -1.61, "height_A": -1.32, "nearest_neighbours_A": {"C": [2.26, 2.26, 2.26, 2.26]}}, {"hop": "a copy of another by symmetry", "top_eV": 0.4, "images_height_A": [-1.32, -1.31, -1.62, -1.84, -1.91, -1.99], "images_eV": [-1.61, -1.53, -0.41, 0.4, 0.19, 0.0], "images_cell_moment_muB": [0, 0, 0, 0, 0, 0]}, {"minimum_eV": 0.0, "height_A": -1.99, "nearest_neighbours_A": {"C": [2.43, 2.43, 2.44, 2.44]}}], "crosses_this_far_from_the_axis_A": 0.0}, "structures": {"about": "Cartesian positions in Å, from r²SCAN+rVV10, of the guest and of 24 of the sheet's atoms about its way.", "cell": [[14.728, 0.0, 0.0], [-7.364, 12.755, 0.0], [0.0, 0.0, 14.0]], "empty": ["C -1.94 2.46 0.00", "C -0.87 1.54 0.00", "C -1.89 3.87 0.00", "C 1.89 -3.87 0.01", "C 0.87 -1.54 0.00", "C 1.94 -2.46 0.00", "C 1.77 0.02 0.00", "C 3.10 -0.45 0.00", "C 0.43 2.20 0.00", "C 1.69 1.48 0.00", "C -0.64 4.52 0.00", "C 0.53 3.72 0.00", "C 3.20 -1.84 0.01", "C 4.29 0.30 0.00", "C 2.95 2.32 0.00", "C 4.23 1.71 0.00", "C -4.29 -0.30 0.00", "C -2.95 -2.32 0.00", "C -3.10 0.45 0.00", "C -1.77 -0.02 0.00", "C -3.20 1.84 0.00", "C -0.53 -3.72 0.00", "C -1.69 -1.48 0.00", "C -0.43 -2.20 0.00"], "landing_from_above": ["Sn 0.54 0.97 1.97", "C -1.94 2.44 0.12", "C -0.87 1.46 0.05", "C -1.88 3.85 0.07", "C 1.88 -3.87 0.03", "C 0.87 -1.54 -0.07", "C 1.94 -2.45 0.04", "C 1.70 -0.03 0.08", "C 3.09 -0.46 0.16", "C 0.46 2.23 -0.13", "C 1.70 1.51 -0.11", "C -0.64 4.53 -0.03", "C 0.54 3.75 -0.11", "C 3.19 -1.84 0.13", "C 4.28 0.30 0.12", "C 2.98 2.34 -0.08", "C 4.24 1.71 0.01", "C -4.29 -0.30 0.00", "C -2.95 -2.32 -0.10", "C -3.09 0.45 0.00", "C -1.76 -0.01 -0.09", "C -3.19 1.84 0.09", "C -0.53 -3.72 -0.08", "C -1.69 -1.49 -0.11", "C -0.45 -2.21 -0.10"], "deepest_minimum": ["Sn 0.00 0.00 0.70", "C -1.79 2.48 0.11", "C -0.52 1.88 0.06", "C -1.82 3.90 0.01", "C 1.82 -3.90 0.03", "C 0.52 -1.88 0.08", "C 1.79 -2.48 0.13", "C 1.98 0.55 0.67", "C 3.07 -0.30 0.38", "C 0.67 2.58 0.11", "C 1.93 1.88 0.26", "C -0.61 4.63 -0.08", "C 0.64 3.97 -0.05", "C 3.03 -1.74 0.24", "C 4.31 0.38 0.14", "C 3.13 2.54 -0.02", "C 4.33 1.80 0.02", "C -4.31 -0.38 0.17", "C -3.13 -2.54 0.03", "C -3.07 0.30 0.40", "C -1.98 -0.54 0.70", "C -3.02 1.74 0.24", "C -0.64 -3.97 -0.01", "C -1.93 -1.88 0.30", "C -0.67 -2.59 0.15"], "top_of_the_path": ["Sn 0.04 0.07 1.79", "C -1.92 2.44 0.16", "C -0.81 1.51 0.10", "C -1.87 3.86 0.12", "C 1.88 -3.87 0.01", "C 0.84 -1.58 -0.16", "C 1.93 -2.46 0.00", "C 1.72 0.05 0.10", "C 3.07 -0.45 0.16", "C 0.50 2.27 -0.14", "C 1.72 1.57 -0.14", "C -0.63 4.54 0.00", "C 0.55 3.75 -0.12", "C 3.17 -1.83 0.12", "C 4.28 0.31 0.12", "C 2.97 2.36 -0.12", "C 4.24 1.72 0.00", "C -4.29 -0.31 0.01", "C -2.97 -2.35 -0.10", "C -3.09 0.44 0.00", "C -1.79 -0.06 -0.17", "C -3.17 1.84 0.12", "C -0.55 -3.75 -0.10", "C -1.72 -1.54 -0.14", "C -0.47 -2.26 -0.14"]}, "run_times": ["relaxation with r²SCAN+rVV10 in our DFT code (2 atoms): 4 s on 8 vCPUs (AMD EPYC).", "starting structures, relaxed by the learned potential PET-MAD-S 1.6 (70 atoms): 71 s on 4 vCPUs (AMD EPYC).", "r²SCAN+rVV10 relaxations in our DFT code, with searches for lower electronic states, 24 runs (70 to 71 atoms): 85 to 254 s each on 16 vCPUs (AMD EPYC).", "a search for resting places and paths, by the learned potential PET-MAD-S 1.6 (71 atoms): 310 s on 8 vCPUs (AMD EPYC).", "r²SCAN+rVV10 climbing elastic band in our DFT code, with a search for lower electronic states at its top, 2 runs (71 atoms): 326 to 358 s each on 16 vCPUs (AMD EPYC).", "single points in our DFT code, with searches for lower electronic states, by r²SCAN+rVV10, rev-vdW-DF2, RPBE, 5 runs (1 to 71 atoms): 168 to 282 s each on 16 vCPUs (AMD EPYC).", "HSE06+rVV10 single point in our DFT code, started from r²SCAN+rVV10's, with searches for lower electronic states, 4 runs (70 to 71 atoms): 23 to 30 s each on one H200.", "single points in our DFT code, with searches for lower electronic states, by r²SCAN+rVV10 (70 atoms): 63 s on 16 vCPUs (AMD EPYC).", "HSE06+rVV10 single point in our DFT code, started from r²SCAN+rVV10's, with searches for lower electronic states (1 atoms): 22 s on one H100.", "r²SCAN+rVV10 relaxation of the solid metal in our DFT code (2 atoms): 16 s on 8 vCPUs (AMD EPYC)."]}